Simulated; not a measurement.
{"formula": "EuMgRh", "space_group": "P-62m", "property": "plasma frequency and Fermi velocity", "method": {"name": "r²SCAN", "program": "The DFT code and BoltzTraP2 26.3.1", "known_error": "In our tests on 28 metals, its plasma frequencies missed the measured ones by 13% in the median and were mostly too high, most of all in the magnets Fe and FeSn, at 1.7 and 2.6 times the measured."}, "notes": ["BoltzTraP2 interpolated the bands from 592 irreducible k-points. The sums over the Fermi surface are at 300 K, without spin–orbit coupling. The plasma frequency is Drude's, unscreened. All electrons are taken to have one mean free path λ, which isn't calculated. Correlations that make electrons heavier are left out.", "These are the figures of the magnetic order that is given, and can change much with that order.", "The remaining notes are on the crystal's structure and ground state.", "r²SCAN puts Eu's filled 4f levels too high, which narrows the gap of a compound of divalent Eu or closes it, and its volume can be 5% too small. It also binds trivalent Eu too weakly, by about 0.6 eV for each Eu atom beyond its usual error, in our test against measurement.", "r²SCAN can choose the wrong magnetic order in a metal."], "caution": "The crystal's structure or ground state is in some doubt; see the notes after the results.", "values": {"plasma_frequency_eV": 2.22, "rms_fermi_velocity_1e5_m_per_s": 2.02, "resistivity_times_mean_free_path_1e-16_ohm_m2": 24.5, "lowest_plasma_frequency_eV": 2.11, "highest_plasma_frequency_eV": 2.41, "resistivity_times_mean_free_path_along_best_axis_1e-16_ohm_m2": 20.7, "resistivity_times_mean_free_path_along_worst_axis_1e-16_ohm_m2": 27.1, "spin_polarisation_of_current_percent": -38}, "structure": {"cell": {"a": 7.272, "c": 4.269}, "sites": [["Eu", "3f", 0.4183, 0, 0], ["Mg", "3g", 0.7598, 0, 0.5], ["Rh", "1a", 0, 0, 0], ["Rh", "2d", "1/3", "2/3", 0.5]], "relaxed_in": "r²SCAN", "starting_structure": "a calculated one from the Alexandria database"}, "ground_state": {"method": "r²SCAN", "program": "dft", "energy_above_hull_meV_per_atom": 13, "magnetic_order": "ferromagnetic"}, "notes_on_the_results": {"notes": ["The plasma frequency is 2.11 eV in the ab plane and 2.41 along c, with a root mean square of 2.22.", "The resistivity times λ is 27.1 × 10⁻¹⁶ Ω m² in the ab plane and 20.7 along c, with a harmonic mean of 24.5.", "The mean plasma frequency is 1.24 eV for the majority spin and 1.84 eV for the minority spin, which add in squares. In these sums the two spins have 0.73 and 0.27 states per eV and atom, with root-mean-square velocities of 1.32 and 3.26 × 10⁵ m/s. With one relaxation time, the current's spin polarisation is 38%, in favour of the minority spin.", "The remaining notes are on the crystal's structure and ground state.", "The crystal lies 13 meV per atom above another structure of this formula, one built by analogy with a form of PrMgRh, in space group Pnma."]}, "run_times": {"this_property": ["r²SCAN single point with band energies, 8 runs (9 atoms, 588 k-points, spin-polarised): from 29 s (bands at 48 k-points) to 77 s (bands at 252 k-points) on 16 vCPUs (Intel Xeon), summing to 7.2 min.", "BoltzTraP2, band interpolation and Boltzmann transport, 4 runs (9 atoms, 29 bands): from 11 s (96 irreducible k-points) to 15 s (592 irreducible k-points) on 4 vCPUs (Intel Xeon), summing to 51 s.", "Together these used 2.0 vCPU-hours."]}}